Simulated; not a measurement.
{"formula": "ZrMnSn", "space_group": "P6_3/mmc", "property": "relaxed structure and formation energy", "method": {"name": "r²SCAN", "program": "dft", "known_error": "On magnetic metals in our tests, it missed measured formation enthalpies by 0.08 eV per atom and volumes by 2% on average. Its competing phases and elements may have used any of our builds. Put on one zero, their energies agreed within 0.13 meV per atom in nine of ten, but about one magnetic run in fifty ended in another state."}, "notes": ["A learned potential took the relaxation's first steps, and DFT finished it. No distortion of lower symmetry was looked for, except any that an order of spins or orbitals brings, so the crystal may be unstable against one.", "The values with spin–orbit coupling rest on a further run, with no atom moved and the spins started along c. All the others leave it out.", "The hull is built from a list of measured and predicted phases of these elements, in the same method. Most of those were relaxed by a learned potential and then loosely by DFT, which in a few left the potential's cell as it was.", "In our tests the cohesive energies of 22 transition metals missed by 0.4 eV per atom on average, and a compound carries its elements' errors in proportion.", "The states at the Fermi level are averaged over about 0.1 eV.", "r²SCAN puts grey tin, the reference for Sn, about 0.1 eV per atom too far below white tin, the metal (against the real difference in Mehl et al., arXiv:2010.07168). So a metal's formation energy can be about 0.1 eV too high for each Sn atom, as our fit to measured intermetallics also finds, with a wide scatter. That changes its energy above the hull only where elemental Sn is a competing phase.", "r²SCAN can give a metal moments that are too large, or that the real one lacks, and can choose the wrong order.", "r²SCAN's large moments on Mn made several metals' volumes over 5% too large in our tests."], "structure": {"cell": {"a": 4.698, "c": 6.145}, "sites": [["Zr", "2a", 0, 0, 0], ["Mn", "2c", "1/3", "2/3", 0.25], ["Sn", "2d", "1/3", "2/3", 0.75]], "relaxed_in": "r²SCAN", "before_relaxation": {"source": "a calculated one from the Alexandria database", "space_group": "P6_3/mmc", "cell": {"a": 4.692, "c": 6.026}, "sites": [["Zr", "2a", 0, 0, 0], ["Mn", "2c", "1/3", "2/3", 0.25], ["Sn", "2d", "1/3", "2/3", 0.75]]}}, "values": {"formation_energy_eV_per_atom": -0.385, "energy_above_hull_meV_per_atom": 43, "cohesive_energy_eV_per_atom": 4.44, "band_gap_eV": 0.0, "states_at_fermi_level_per_eV_per_atom": 0.7, "unenhanced_sommerfeld_coefficient_mJ_per_K2_per_mol_of_atoms": 1.66, "density_g_per_cm3": 7.49, "volume_Å3_per_atom": 19.58, "magnetic_order": "ferromagnetic", "kind_of_order_is_decided_in_this_method": true, "net_moment_μB_per_formula_unit": 3.42, "formation_energy_with_spin_orbit_eV_per_atom": -0.385, "band_gap_with_spin_orbit_eV": 0.0, "states_at_fermi_level_with_spin_orbit_per_eV_per_atom": 0.65, "dimensions_of_bonding": 3, "is_polar": false, "nearest_neighbours_Å": {"Mn–Sn": 2.71, "Zr–Zr": 3.07}, "neighbours": {"Zr": "2 Zr at 3.07 Å, 6 Mn at 3.12 Å and 6 Sn at 3.12 Å", "Mn": "5 Sn (3 at 2.71 and 2 at 3.07 Å) and 6 Zr at 3.12 Å", "Sn": "5 Mn (3 at 2.71 and 2 at 3.07 Å) and 6 Zr at 3.12 Å"}, "lowest_mixture_of_other_formulas": [{"formula": "Zr5Sn4", "space_group": "P6_3/mcm", "share_of_atoms": 0.6, "formation_energy_eV_per_atom": -0.65, "structure_is_from": "the Materials Project"}, {"formula": "Mn3Sn", "space_group": "Pm-3m", "share_of_atoms": 0.267, "formation_energy_eV_per_atom": -0.056, "structure_is_by_analogy": true}, {"formula": "Mn", "share_of_atoms": 0.133}], "energy_above_that_mixture_meV_per_atom": 20}, "notes_on_the_results": {"notes": ["The formation energy is relative to ω-Zr (lower in r²SCAN than its usual form), antiferromagnetic δ-Mn (lower in r²SCAN than its usual form) and grey Sn.", "The crystal lies 43 meV per atom above another structure of this formula, one from our own calculations in space group P-62m. That structure has a formation energy of −0.428 eV per atom and 20.2 Å³ per atom, and is listed with 9 atoms in its primitive cell. On its own mesh of k-points, that structure's gap is zero in r²SCAN.", "The Mn₃Sn in the mixture lies 17 meV per atom below a measured form, which is in space group P6_3/mmc (COD 1522909)."]}, "run_times": {"relaxation_and_ground_state": ["The learned potential PET-OMat, first guess at the structure, which DFT may not use (6 atoms): 8 s on 4 vCPUs (Intel Xeon).", "r²SCAN single point, 2 runs (6 atoms, spin-polarised): 14 s (100 k-points) and 18 s (384 k-points, light settings) on 4 vCPUs (Intel Xeon).", "r²SCAN relaxation (6 atoms, 384 k-points, spin-polarised, 5 steps): 20 s on 4 vCPUs (Intel Xeon).", "r²SCAN relaxation, 3 runs (spin-polarised): from 7 s (6 atoms, 968 k-points, 5 steps) to 41 s (12 atoms, 168 k-points, 5 steps) on 16 vCPUs, summing to 72 s.", "r²SCAN single point, 4 runs (spin-polarised): from 7 s (6 atoms, 384 k-points, light settings) to 43 s (12 atoms, 192 k-points, light settings) on 4 vCPUs, summing to 98 s.", "r²SCAN single point, 6 runs (spin-polarised): from 7 s (12 atoms, 192 k-points, light settings) to 33 s (12 atoms, 384 k-points) on 16 vCPUs, summing to 1.7 min.", "r²SCAN single point with band energies (6 atoms, 968 k-points, bands at 162 k-points, spin-polarised): 14 s on 16 vCPUs (Intel Xeon).", "r²SCAN single point with density of states (6 atoms, 180 k-points, 1,440-point k-mesh for the density of states, spin-polarised): 25 s on 4 vCPUs (Intel Xeon).", "r²SCAN+SOC single point with density of states (6 atoms, 180 k-points, 1,440-point k-mesh for the density of states): 22 s on 16 vCPUs (Intel Xeon).", "Together these used 68 vCPU-minutes."]}}